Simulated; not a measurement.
{"formula": "HfSn2F8", "space_group": "C2/m", "property": "quasiparticle band gap", "method": {"name": "G₀W₀ from r²SCAN, without phonons or spin–orbit coupling, but for the values that name the coupling", "program": "dft", "known_error": "We have no test on such halides, and in our tests on 47 oxides of early transition metals G₀W₀ from r²SCAN was 0.3 eV wider than the measured band gaps on average, and 1.2 above the edges of absorption."}, "notes": ["For the gap with spin–orbit coupling, each band edge is moved as the coupling moves it in r²SCAN.", "Excitons absorb light below this gap: in our calculations on halides by 0.1 eV in a network with a narrow gap, as in PbI₂, and by 0.5 to 2.3 eV where the gap is wide or the complexes are separate, as in NaCl, LiF and Cs₂TiBr₆.", "The DFT code gives the quasiparticle levels, and our own scripts extrapolate them in plane waves and k-points and interpolate them onto a denser mesh of k-points.", "Coordinates of k are in the reciprocal axes of the conventional cell."], "values": {"band_gap_eV": 6.86, "gap_type": "indirect", "valence_top_at": "Γ", "conduction_bottom_at": "near k = (0.66, 0.26, −0.46)", "least_direct_gap_eV": 7.12, "least_direct_gap_at": "near k = (0.68, 0.09, −0.39)", "numerical_error_eV": 0.08, "quasiparticle_weight_at_valence_top": 0.82, "quasiparticle_weight_at_conduction_bottom": 0.84, "gap_between_the_same_states_in_r²SCAN_eV": 4.4, "gap_between_the_same_states_with_bare_exchange_eV": 11.4, "band_gap_with_spin_orbit_eV": 6.81, "least_direct_gap_with_spin_orbit_eV": 7.07}, "structure": {"cell": {"a": 9.391, "b": 7.44, "c": 5.437, "beta": 105.53}, "sites": [["Hf", "2a", 0, 0, 0], ["Sn", "4i", 0.3624, 0, 0.6987], ["F", "4i", 0.1253, 0, 0.7538], ["F", "4i", 0.3922, 0, 0.0929], ["F", "8j", 0.126, 0.1922, 0.2092]], "relaxed_in": "r²SCAN+rVV10", "starting_structure": "a calculated one from the Alexandria database"}, "ground_state": {"method": "r²SCAN+rVV10", "program": "dft", "energy_above_hull_meV_per_atom": 45, "band_gap_eV": 4.35, "band_gap_with_spin_orbit_eV": 4.31, "magnetic_order": "none"}, "notes_on_the_results": {"notes": ["G₀W₀ starts from r²SCAN without rVV10, whose gap on this structure is 4.39 eV.", "On 32 k-points, with the screening and the empty bands cut off at 100 eV, G₀W₀'s gap is an unconverged 6.57 eV. Extrapolating the mesh, from 16 and 32 points, changes that by −0.02 eV. Extrapolating the basis, by runs with harder PAW files and cutoffs of up to 260 eV on a coarser mesh, and by a remainder that is fitted to higher cutoffs in small cells, changes it by +0.31 eV. An edge lies between the mesh's points, where the correction is interpolated. The numerical error is about ±0.08 eV, mostly from the basis."]}, "run_times": {"this_property": ["G₀W₀@r²SCAN quasiparticle energies with their ground state, 4 runs (11 atoms): from 8 s (4 k-points, 471 bands, 100 eV screening cutoff) to 24 s (4 k-points, 944 bands, 165 eV screening cutoff) on 4 vCPUs (Intel Xeon), summing to 64 s.", "G₀W₀@r²SCAN quasiparticle energies with their ground state, 2 runs (11 atoms): 24 s (32 k-points, 471 bands, 100 eV screening cutoff) and 26 s (4 k-points, 1,805 bands, 260 eV screening cutoff) on 16 vCPUs (Intel Xeon).", "r²SCAN+rVV10 single point with band energies (11 atoms, 48 k-points, bands at 9 k-points): 10 s on 4 vCPUs (Intel Xeon Platinum 8488C).", "r²SCAN single point, 2 runs (11 atoms): 5 s (48 k-points) and 26 s (243 k-points) on 4 vCPUs (AMD EPYC).", "r²SCAN single point with band energies, 3 runs (11 atoms, 48 k-points): from 7 s (bands at 30 k-points) to 12 s (bands at 42 k-points) on 4 vCPUs, summing to 30 s.", "r²SCAN+SOC single point with band energies (11 atoms, 48 k-points, with a search for the band edges over many further k-points): 26 s on 4 vCPUs (Intel Xeon 6975P-C).", "Together these used 24 vCPU-minutes."]}}